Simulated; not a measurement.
{"formula": "ZnGa2S4", "space_group": "I-4", "property": "point defect", "of": {"defect": "interstitial S"}, "method": {"name": "r²SCAN supercell at one k-point, searched from several starting structures in PBEsol, corrected for its size, and set against HSE06's band edges", "program": "VASP 6.6.1, with our DFT code for the band edges and the permittivity, and pydefect 0.10.1 for the correction", "known_error": "This sort of defect wasn't checked systematically, but donors' levels deeper than 0.1 eV were 0.4 eV from measured ones on average, and anion vacancies' 0.6 eV; formation energies were 0.5 eV off for Schottky and Frenkel pairs, nearly all in halides, and a like calculation of neutral oxygen vacancies was 0.8 eV off."}, "notes": ["Charges from +4 to −2 were calculated, in a supercell of 56 atoms whose images lie 10.6 Å apart. There, at one mean-value k-point, away from Γ, VASP relaxed 23 defect structures with PBEsol, and then, with r²SCAN, the best at each charge that the defect held. A relaxation stops, often at its first step in the second functional, once it is predicted to gain under 4 meV more in the first or 8 meV in the second, and that gain is counted. One that runs out of steps may have up to 50 meV left. The size correction (after Kumagai and Oba) uses a static permittivity of 8.4 to 8.9 by axis.", "The remaining notes are on the crystal's structure and ground state.", "The gap in r²SCAN is typically 20 to 30% too narrow, by our tests."], "caution": "Some of these results are doubtful; see the notes after them.", "structure": {"cell": {"a": 5.311, "c": 10.399}, "sites": [["Zn", "2a", 0, 0, 0], ["Ga", "2b", 0, 0, 0.5], ["Ga", "2c", 0, 0.5, 0.25], ["S", "8g", 0.241, 0.2503, 0.6301]], "relaxed_in": "r²SCAN", "starting_structure": "a calculated one from the Materials Project"}, "values": {"host_band_gap_eV": 3.54, "stable_charges": [2, 1, 0, -2], "transition_levels": [{"charges": "+2/+1", "above_valence_band_eV": 0.83, "below_conduction_band_eV": 2.71}, {"charges": "+1/0", "above_valence_band_eV": 0.87, "below_conduction_band_eV": 2.68}, {"charges": "0/-2", "above_valence_band_eV": 3.26, "below_conduction_band_eV": 0.28}], "formation_energy_with_fermi_level_at_valence_band_top_eV": {"+3": 0.75, "+2": 0.54, "+1": 1.37, "0": 2.24, "-1": 6.02, "-2": 8.76}, "formation_energy_with_fermi_level_in_mid_gap_eV": 2.24, "growth_for_these_energies": {"favours_the_defect": "most", "chemical_potentials_from_elements_at_0_K_eV": {"S": 0.0}, "in_equilibrium_with": ["elemental S"]}, "opposite_growth": {"chemical_potentials_from_elements_at_0_K_eV": {"S": -1.16}, "in_equilibrium_with": ["solid ZnS from the Materials Project", "solid GaS from the Materials Project"], "adds_to_formation_energy_eV": 1.16}, "unpaired_electrons": {"+2": 0, "+1": 1, "0": 0, "-2": 0}, "capture_of_a_carrier": {"charge_before": 1, "captures": "electron", "zero_phonon_line_eV": 2.68, "relaxation_energy_eV": 0.35, "mean_phonon_energy_meV": 34, "huang_rhys_factor": 10.1, "classical_barrier_to_nonradiative_capture_eV": 3.92, "emission_peak_if_radiative_eV": 2.33, "emission_width_at_300_K_eV": 0.34}}, "ground_state": {"method": "r²SCAN", "program": "our DFT code", "energy_above_hull_meV_per_atom": 0, "magnetic_order": "none"}, "notes_on_the_results": {"notes": ["Aligned by the mean electrostatic potential, HSE06's valence-band top lies 0.41 eV below r²SCAN's, and its conduction-band bottom 0.20 eV above r²SCAN's, whose gap is 2.93 eV with the supercell's settings. Unless it is said below, a deep level stays put while those edges move, so its depth changes by that edge's shift.", "The level (0/−2) takes more than one electron at once (negative U), and there the charge −1 lies 0.52 eV higher.", "At a charge of −2, it has 2 Ga at 2.23 Å and 1 Zn at 2.25 Å, and 2 S atoms have moved 0.7 to 0.8 Å away from it. At a charge of 0, it has 1 S at 2.03 Å and 1 Ga at 2.26 Å, and one S atom has moved 1.1 Å away from it. At a charge of +1, with one unpaired electron and 43% of the atoms' spin on one S, it has 1 S at 2.01 Å and 1 Ga at 2.37 Å, and one S atom has moved 1.0 Å away from it. At a charge of +2, it has 2 S at 2.16 Å.", "At a charge of +1 the defect can capture an electron from the conduction-band bottom, which frees 2.68 eV. The atoms then move, by 2.2 amu^½ Å in mass-weighted distance, and give 0.35 eV to phonons, so the emission peaks at 2.33 eV. Of that relaxation, 0.11 eV is the correction for the cell's size, mostly for the ions' polarisation beyond it. The motion and its forces are only those within the cell. By the forces that set off that motion, the phonons' mean energy is 34 meV, and so the Huang–Rhys factor is 10. That makes the band 0.26 eV wide at half its height in the cold, and 0.34 eV at 300 K. The two states' parabolas cross 3.9 eV up, which is the classical barrier to capture without light. Any error in HSE06's gap passes into these energies. Stiff modes rule the phonons' mean energy, so the Huang–Rhys factor is a lower bound. In our tests in GaN, this method's emission peaks were 0.15 to 0.9 eV too low.", "That near the conduction-band bottom, and at so high a charge, (0/−2) may not lie in the gap at all, given the error of the correction for the cell's size.", "With the Fermi level at the valence-band top, the formation energy is 1.54 eV at a charge of +4. By these runs that charge is never stable, and in a larger cell the defect may not keep it.", "The size correction reaches 2.2 eV, so the energy at a charge of +3 is less sure. The charge +1 is stable by only 0.02 eV, which is within this method's error, so it may not be stable at all. Each charge's spin was chosen at a k-point that splits degenerate levels, and in PBEsol unless another came close there, so a higher one may be the true one. Only its likeliest places were calculated, so a lower one may have been missed. Only the nearest neighbours are listed, so longer bonds may be left out. HSE06 often makes so wide a gap too narrow, by a few tenths of an eV or, in the widest, by over 2 eV, so levels may lie further from one edge or both than is given, and one just inside the true gap may be missed. The edges' error also passes into the formation energies of charged states, and of those with a shallow or localised carrier."]}, "run_times": {"this_property": ["Our DFT code, r²SCAN single point (7 atoms, 75 k-points): 6 s on 4 vCPUs (AMD EPYC).", "Our DFT code, HSE06 single point with band energies (7 atoms, 75 k-points, bands at 3 k-points): 35 s on 16 vCPUs (AMD EPYC).", "Our DFT code, r²SCAN single point with band energies (7 atoms, 128 k-points, bands at 4 k-points): 7 s on 4 vCPUs (AMD EPYC).", "Our DFT code, r²SCAN DFPT Γ-point phonons, permittivity and Born charges with their ground state (7 atoms, 5×5×5 k-mesh, further k-points of its own for the field's response): 15 s on 16 vCPUs (AMD EPYC).", "pydefect, finite-size charge corrections, 34 runs: 2 to 4 s each on 4 vCPUs, summing to 98 s.", "Its runs, timed or not, include those on the perfect crystal, and any on an element, but not those behind its hull of competing phases."]}}